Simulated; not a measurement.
{"formula": "Au2P7", "space_group": "C2/m", "property": "band gap under pressure", "method": {"name": "r²SCAN, from cells of slightly less and more volume with the shape and atoms relaxed, at 0 K", "program": "dft", "known_error": "In our tests of r²SCAN on nine mostly stiff crystals without moments, the gap's dE/d ln V was on average 1.0 eV from the measured one and its dE/dP 7 meV per GPa, though a soft crystal's error per GPa can be many times that."}, "notes": ["The slopes leave out spin–orbit coupling, which can change them."], "caution": "Some of these results are doubtful; see the notes after them.", "structure": {"cell": {"a": 13.214, "b": 7.509, "c": 15.033, "beta": 108.65}, "sites": [["Au", "4i", 0.0593, 0, 0.3012], ["Au", "4i", 0.155, 0, 0.9736], ["Au", "4i", 0.2713, 0, 0.5715], ["Au", "4i", 0.4184, 0, 0.2063], ["P", "4i", 0.116, 0, 0.8025], ["P", "4i", 0.2372, 0, 0.3999], ["P", "4i", 0.3518, 0, 0.0393], ["P", "4i", 0.4662, 0, 0.6344], ["P", "8j", 0.0127, 0.2565, 0.5758], ["P", "8j", 0.0901, 0.273, 0.0218], ["P", "8j", 0.1263, 0.3479, 0.1725], ["P", "8j", 0.1892, 0.247, 0.6258], ["P", "8j", 0.2042, 0.2344, 0.7789]], "relaxed_in": "r²SCAN", "starting_structure": "a guess, made by putting other elements into another crystal's structure, and relaxing or resizing it with learned potentials"}, "values": {"gap_slope_with_pressure_meV_per_GPa": null, "gap_slope_with_log_volume_eV": null, "least_direct_gap_slope_with_log_volume_eV": null, "hydrostatic_bulk_modulus_GPa": 68.1}, "ground_state": {"method": "r²SCAN", "program": "dft", "energy_above_hull_meV_per_atom": 18, "band_gap_eV": 0.67, "band_gap_with_spin_orbit_eV": 0.63, "magnetic_order": "none"}, "notes_on_the_results": {"notes": ["With 2% less and more volume (steps of 0.02 in ln V), and the shape and atoms relaxed, the pressure changes by +1.42 and −1.30 GPa, which is a bulk modulus of 68.1 GPa. Each 1% of volume changes a by 0.31%, b by 0.39% and c by 0.37%, and the angles too.", "The r²SCAN gap changes by −39 meV when squeezed and by −5 meV when stretched. Those make no single slope. The squeezed side alone gives a dE/d ln V of 1.93 eV and the stretched side −0.25, and neither counts as a result.", "The least direct gap changes by −30 meV when squeezed and by −5 meV when stretched. Those make no single slope. The squeezed side alone gives a dE/d ln V of 1.48 eV and the stretched side −0.25, and neither counts as a result.", "The remaining notes are on the crystal's structure and ground state.", "At its size, the gap in r²SCAN is typically 20 to 40% too narrow, by our tests, and can be under half the real one."]}, "run_times": {"this_property": ["r²SCAN relaxation in a fixed cell, 7 runs (36 atoms, 64 k-points): from 40 s (3 steps) to 1.8 min (6 steps) on 16 vCPUs (Intel Xeon), summing to 9.1 min.", "r²SCAN single point with band energies, 3 runs (36 atoms): from 31 s (50 k-points, bands at 27 k-points) to 45 s (32 k-points, bands at 34 k-points) on 16 vCPUs (Intel Xeon), summing to 1.9 min.", "Together these used 2.9 vCPU-hours."]}}